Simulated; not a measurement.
{"formula": "FeV2O6", "space_group": "C2/m", "property": "band gap and magnetic moments under pressure", "method": {"name": "r²SCAN+U (U = 2.5 eV on Fe and 1 eV on V), from cells of slightly less and more volume with the shape and atoms relaxed, at 0 K", "program": "dft", "known_error": "In our tests of r²SCAN on nine mostly stiff crystals without moments, the gap's dE/d ln V was on average 1.0 eV from the measured one and its dE/dP 7 meV per GPa, though a soft crystal's error per GPa can be many times that, and those tests say nothing of a magnet's slopes."}, "notes": ["The remaining notes are on the crystal's structure and ground state.", "In our tests on oxides, the gap in r²SCAN with a U missed measured ones by 0.5 eV on average, and was about as often too wide as too narrow.", "r²SCAN+U can choose the wrong magnetic order, or give one to a crystal that really has none."], "caution": "The crystal's structure or ground state is in some doubt; see the notes after the results.", "values": {"gap_slope_with_pressure_meV_per_GPa": null, "gap_slope_with_log_volume_eV": null, "least_direct_gap_slope_with_log_volume_eV": null, "log_moment_slope_with_log_volume": null, "hydrostatic_bulk_modulus_GPa": null}, "structure": {"cell": {"a": 9.301, "b": 3.493, "c": 6.697, "beta": 110.47}, "sites": [["Fe", "2a", 0, 0, 0], ["V", "4i", 0.1972, 0, 0.6591], ["O", "4i", 0.0396, 0, 0.7254], ["O", "4i", 0.305, 0, 0.4328], ["O", "4i", 0.3466, 0, 0.886]], "relaxed_in": "r²SCAN+U (U = 2.5 eV on Fe and 1 eV on V)", "starting_structure": "a calculated one from the Open Quantum Materials Database"}, "ground_state": {"method": "r²SCAN+U", "program": "dft", "energy_above_hull_meV_per_atom": 13, "band_gap_eV": 1.41, "magnetic_order": "antiferromagnetic", "kind_of_order_is_decided_in_this_method": false}, "notes_on_the_results": {"notes": ["Under pressure the stress doesn't follow the strain smoothly, as happens near a transition, so the numbers that follow may be far off, and don't count as results. With 2% less and more volume (steps of 0.02 in ln V), and the shape and atoms relaxed, in the same magnetic order, the pressure changes by +0.71 and −0.38 GPa, which is a bulk modulus of 27.3 GPa. Each 1% of volume changes a by 0.20%, b by 0.02% and c by 0.40%, and the angles too. The r²SCAN+U gap changes by −26 meV when squeezed and by +15 meV when stretched, so dE/d ln V is 1.01 eV and dE/dP is −37.0 meV per GPa. The least direct gap changes by −23 meV when squeezed and by +10 meV when stretched. Those make no single slope. The squeezed side alone gives a dE/d ln V of 1.13 eV and the stretched side 0.48, and neither counts as a result. The integral of the spin density's size, which is 0.45 μB per atom, changes by −0.01% when squeezed and by +0.02% when stretched, so d ln m/d ln V is 0.01.", "The remaining notes are on the crystal's structure and ground state.", "The magnetic order is undecided, since the lowest states are too close to rank with confidence."]}, "run_times": {"this_property": ["r²SCAN+U relaxation in a fixed cell, 9 runs (18 atoms, 225 k-points, spin-polarised): from 30 s (3 steps) to 75 s (4 steps) on 16 vCPUs (Intel Xeon), summing to 8.2 min.", "r²SCAN+U single point with band energies, 3 runs (18 atoms, 225 k-points, spin-polarised): from 27 s (bands at 57 k-points) to 62 s (bands at 45 k-points) on 16 vCPUs (Intel Xeon), summing to 1.9 min.", "Together these used 2.7 vCPU-hours."]}}